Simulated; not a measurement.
{"formula": "Cs2PtSe2", "space_group": "Immm", "property": "Bader charges", "method": {"name": "r²SCAN+rVV10, with Bader's analysis of the density", "program": "our DFT code", "known_error": "In our tests on over 100 crystals, our DFT code's and VASP's mean charges of an element differed by 0.01 e in the median, and by about 0.3 e at most, in perchlorates, where our DFT code's match a calculation with all the electrons."}, "notes": ["A Bader charge is not an oxidation state: in a salt it's usually smaller, and in an alloy it also counts how the atoms share the space.", "Our own script averages the atoms' charges, and gives any maximum of the density on a bond between two like atoms of a non-metal or metalloid to those atoms.", "The values leave out spin–orbit coupling.", "The remaining notes are on the crystal's structure and ground state.", "The gap in r²SCAN+rVV10 is typically 20 to 30% too narrow, by our tests."], "caution": "The crystal's structure or ground state is in some doubt; see the notes after the results.", "structure": {"cell": {"a": 3.823, "b": 7.754, "c": 10.629}, "sites": [["Cs", "4i", 0, 0, 0.3043], ["Pt", "2b", 0, 0.5, 0.5], ["Se", "4g", 0, 0.2074, 0]], "relaxed_in": "r²SCAN+rVV10", "starting_structure": "a calculated one, made by putting other elements into a structure from the Materials Project or the Crystallography Open Database and relaxing it with the learned potential PET-OMat"}, "values": {"mean_charges_e": {"Cs": 0.76, "Pt": -0.14, "Se": -0.69}, "mean_basin_volumes_Å3": {"Cs": 35.4, "Pt": 25.3, "Se": 30.7}}, "ground_state": {"method": "r²SCAN+rVV10", "program": "our DFT code", "energy_above_hull_meV_per_atom": 0, "magnetic_order": "none"}, "notes_on_the_results": {"notes": ["The remaining notes are on the crystal's structure and ground state.", "Learned potentials relaxed some other structures of this formula and put them higher, and DFT didn't calculate them, so one may still be lower."]}, "run_times": {"this_property": ["Our DFT code, r²SCAN+rVV10 single point with Bader charges (5 atoms, 288 k-points): 22 s on 4 vCPUs (Intel Xeon)."]}}